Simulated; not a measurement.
{"formula": "C16H16BrNO5", "space_group": "P2_1", "property": "Bader charges", "method": {"name": "r²SCAN+rVV10, with Bader's analysis of the density", "program": "our DFT code", "known_error": "In our tests on over 100 crystals, our DFT code's and VASP's mean charges of an element differed by 0.01 e in the median, and by about 0.3 e at most, in perchlorates, where our DFT code's match a calculation with all the electrons."}, "notes": ["Sites are numbered by element in the order of the structure's list, and are given only where an element's atoms differ by 0.05 e or more.", "A Bader charge is not an oxidation state: in a salt it's usually smaller, and in an alloy it also counts how the atoms share the space.", "Our own script averages the atoms' charges, and gives any maximum of the density on a bond between two like atoms of a non-metal or metalloid to those atoms.", "The remaining notes are on the crystal's structure and ground state.", "In a crystal of molecules, the gap in r²SCAN+rVV10 was typically 35 to 45% narrower than by G₀W₀ in our tests."], "structure": {"cell": {"a": 7.706, "b": 7.866, "c": 12.375, "beta": 100.45}, "sites": [["C", "2a", 0.0321, 0, 0.1271], ["C", "2a", 0.0503, 0.0818, 0.2276], ["C", "2a", 0.1305, 0.5166, 0.216], ["C", "2a", 0.1771, 0.9507, 0.0829], ["C", "2a", 0.2191, 0.1141, 0.2855], ["C", "2a", 0.2562, 0.6482, 0.507], ["C", "2a", 0.2597, 0.6334, 0.3835], ["C", "2a", 0.2669, 0.0415, 0.6693], ["C", "2a", 0.3051, 0.8753, 0.6302], ["C", "2a", 0.3445, 0.9841, 0.1423], ["C", "2a", 0.3415, 0.0502, 0.79], ["C", "2a", 0.3681, 0.065, 0.2442], ["C", "2a", 0.3895, 0.7772, 0.7128], ["C", "2a", 0.4063, 0.8677, 0.8207], ["C", "2a", 0.4248, 0.5685, 0.5705], ["C", "2a", 0.446, 0.5995, 0.6947], ["H", "2a", 0.0285, 0.4241, 0.1863], ["H", "2a", 0.0638, 0.619, 0.7382], ["H", "2a", 0.0986, 0.6415, 0.1796], ["H", "2a", -0.0026, 0.6066, 0.4879], ["H", "2a", 0.1599, 0.8845, 0.0049], ["H", "2a", 0.1176, 0.3878, 0.612], ["H", "2a", 0.2566, 0.4738, 0.1985], ["H", "2a", 0.2312, 0.1776, 0.3643], ["H", "2a", 0.2438, 0.0967, 0.8367], ["H", "2a", 0.3248, 0.8045, 0.8729], ["H", "2a", 0.3594, 0.5111, 0.7286], ["H", "2a", 0.4247, 0.4322, 0.5538], ["H", "2a", 0.4592, 0.9437, 0.1095], ["H", "2a", 0.4502, 0.1418, 0.8026], ["H", "2a", 0.4588, 0.3638, 0.1327], ["H", "2a", 0.4659, 0.1243, 0.4623], ["O", "2a", 0.1102, 0.5755, 0.5391], ["O", "2a", 0.1387, 0.526, 0.3329], ["O", "2a", 0.151, 0.2987, 0.6676], ["O", "2a", 0.2541, 0.8306, 0.5237], ["O", "2a", 0.3656, 0.708, 0.3403], ["N", "2a", 0.1815, 0.1555, 0.6072], ["Br", "2a", 0.1982, 0.4496, 0.9518]], "relaxed_in": "r²SCAN+rVV10", "starting_structure": "a measured one from the Crystallography Open Database"}, "values": {"mean_charges_e": {"C": 0.27, "H": 0.13, "O": -1.1, "N": -0.71, "Br": -0.12}, "charges_of_unlike_sites_e": {"C1": -0.13, "C2": 0.01, "C3": 0.43, "C4": 0.0, "C5": -0.02, "C6": 1.04, "C7": 1.69, "C8": 0.71, "C9": 0.51, "C10": -0.02, "C11": 0.0, "C12": 0.01, "C13": 0.0, "C14": 0.02, "C15": 0.01, "C16": 0.06, "H1": 0.05, "H2": 0.08, "H3": 0.07, "H4": 0.63, "H5": 0.06, "H6": 0.63, "H7": 0.06, "H8": 0.07, "H9": 0.05, "H10": 0.01, "H11": 0.06, "H12": 0.07, "H13": 0.05, "H14": 0.07, "H15": 0.01, "H16": 0.04, "O1": -1.21, "O2": -1.15, "O3": -0.79, "O4": -1.13, "O5": -1.22}, "mean_basin_volumes_Å3": {"C": 8.9, "H": 5.9, "O": 15.0, "N": 13.8, "Br": 37.1}}, "ground_state": {"method": "r²SCAN+rVV10", "program": "our DFT code", "energy_above_hull_meV_per_atom": 293, "magnetic_order": "none"}, "notes_on_the_results": {"notes": ["The remaining notes are on the crystal's structure and ground state.", "Its volume ends 6% smaller than in the measured structure from which it began. The calculation leaves out thermal and zero-point expansion."]}, "run_times": {"this_property": ["Our DFT code, r²SCAN+rVV10 single point with Bader charges (78 atoms, 60 k-points): 1.7 min on 16 vCPUs (Intel Xeon)."]}}